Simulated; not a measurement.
{"material": "amorphous Ga₂Ge₂O₇ on 4H-SiC", "family": "amorphous insulators on GaN and silicon carbide", "design": {"channel": "4H-SiC", "host": "Ge", "guest": "Ga", "share": 0.5, "nitrogen": 0}, "what": "one cell of amorphous Ga₂Ge₂O₇", "formula": "Ga22Ge22O77", "method": "Quenched from the melt with the learned potential PET-MAD, which also gave the vibrations, and relaxed with its cell in r²SCAN (our DFT code). The gap with vibrations is from one snapshot, so its difference from the gap at rest is noisy. A gap is at Γ. It passes over one filled level for every 20 anions, and up to as many empty ones that are spread over fewer than ten atoms. The optical permittivity is from r²SCAN in VASP.", "check_against_measurements": {"summary": "Barriers for holes were compared with 18 photoemission values from three groups, mostly of simple oxides on GaN. A change of insulator within one group's values was 0.63 eV off, against 1.03 eV for predicting no change, but among the metal oxides alone it was hardly better than predicting no change. Barriers for electrons failed the same check (1.6 eV off, no better than no change), and oxynitrides, the interface's own dipole and the other properties are unchecked.", "properties": {"barrier for holes": {"bar": "missed, with an error in a change of 0.63 eV, where 0.5 was allowed and predicting no change gives 1.03", "least_change_taken_as_resolved": "0.65 eV"}}, "failed": {"barrier for electrons": "an error in a change of 1.63 eV, against a bar of 0.50 and 1.60 for predicting no change"}}, "known_limit": "Against 12 measured cases on GaN and SiC, ten of this method's conduction edges were within about 0.8 eV, as often high as low. MgO's was about 3 eV too low, and that of an oxide of Al and Ti 1.5 eV too high. So a change in the barrier for electrons between insulators was no better than predicting none.", "caveats": ["By our own rule, a cell is partly crystallised if its cations' strongest Bragg peak is over half a perfect crystal's. Glassy ones have 0.15 to 0.4 of it, and some lie between.", "The hybrid's gaps of these glasses can miss those of real films by about 2 eV either way. Silica's is 9.9 eV against a measured 8.9 (Afanas'ev and Stesmans, 2000), and MgO's barriers on GaN are 2.3 eV for holes and 0.1 for electrons, against a measured 1.2 and 2.8 (Supardan and colleagues, 2019)."], "quench_ps": 15.0, "partly_crystallised": false, "density_g_cm3": 3.955, "optical_permittivity_zz": 2.691, "gap_ev": {"r2scan": 3.129, "hse06": 4.31, "dielectric_dependent_pbe0": 6.319, "dielectric_dependent_pbe0_with_vibrations": 6.045}, "cations": {"Ga": {"anions_around": 4.364, "median_bond_angstrom": 1.874}, "Ge": {"anions_around": 4.136, "median_bond_angstrom": 1.759}}, "largest_force_left_ev_angstrom": 0.048, "structure_from_learned_potential": {"lattice_angstrom": [[12.262, 0.0, 0.0], [0.0, 12.262, 0.0], [0.0, 0.0, 12.262]], "sites_fractional": [["O", 0.7888, 0.6558, 0.16], ["O", 0.1256, 0.5922, 0.707], ["O", 0.9838, 0.4112, 0.9744], ["Ge", 0.9059, 0.5919, 0.2409], ["Ge", 0.8975, 0.3322, 0.5155], ["Ge", 0.5691, 0.9776, 0.7513], ["Ga", 0.2651, 0.551, 0.9419], ["O", 0.3805, 0.37, 0.4759], ["O", 0.7856, 0.5425, 0.9682], ["O", 0.643, 0.7221, 0.9653], ["Ge", 0.7664, 0.6771, 0.0121], ["Ga", 0.2084, 0.7129, 0.7282], ["O", 0.6768, 0.896, 0.7061], ["Ge", 0.0504, 0.0394, 0.0293], ["O", 0.229, 0.4129, 0.6462], ["O", 0.7162, 0.093, 0.0996], ["Ga", 0.347, 0.9257, 0.7656], ["O", 0.3943, 0.4001, 0.1164], ["Ga", 0.107, 0.6529, 0.4083], ["O", 0.3079, 0.9455, 0.4631], ["O", 0.155, 0.2246, 0.7584], ["Ga", 0.4571, 0.1887, 0.8418], ["Ga", 0.6659, 0.7571, 0.4415], ["O", 0.184, 0.0743, 0.0469], ["Ga", 0.1299, 0.6838, 0.139], ["O", 0.9483, 0.5843, 0.6155], ["Ga", 0.2732, 0.8121, 0.5149], ["O", 0.2609, 0.6767, 0.8657], ["O", 0.1501, 0.5613, 0.0493], ["O", 0.3992, 0.2796, 0.7301], ["O", 0.443, 0.9728, 0.6492], ["O", 0.5705, 0.1225, 0.7366], ["Ga", 0.083, 0.4901, 0.6052], ["O", 0.4046, 0.0411, 0.103], ["O", 0.0275, 0.3654, 0.5533], ["O", 0.9621, 0.6246, 0.8671], ["O", 0.8787, 0.0525, 0.4318], ["Ga", 0.3161, 0.0765, 0.9863], ["O", 0.4387, 0.8286, 0.0183], ["O", 0.539, 0.539, 0.4096], ["O", 0.0196, 0.01, 0.8919], ["O", 0.5461, 0.7441, 0.5301], ["Ga", 0.3096, 0.7752, 0.9704], ["Ge", 0.8083, 0.6166, 0.6005], ["Ge", 0.0696, 0.4396, 0.0828], ["Ge", 0.2971, 0.4718, 0.5347], ["O", 0.3925, 0.5973, 0.004], ["Ge", 0.4504, 0.9144, 0.1362], ["O", 0.6431, 0.3359, 0.3366], ["O", 0.7966, 0.423, 0.5638], ["O", 0.6884, 0.0843, 0.5543], ["O", 0.3076, 0.8007, 0.6645], ["Ge", 0.7623, 0.4178, 0.7069], ["O", 0.9937, 0.4883, 0.1928], ["Ge", 0.9271, 0.0883, 0.5624], ["Ga", 0.5772, 0.8533, 0.9514], ["Ge", 0.9031, 0.5004, 0.8977], ["O", 0.0799, 0.7965, 0.7537], ["O", 0.7903, 0.1904, 0.9344], ["O", 0.6908, 0.3035, 0.7382], ["O", 0.3831, 0.5774, 0.5768], ["O", 0.2525, 0.7599, 0.1083], ["O", 0.864, 0.2138, 0.5925], ["Ge", 0.7947, 0.881, 0.6343], ["Ga", 0.8393, 0.1947, 0.0767], ["O", 0.9668, 0.1275, 0.0993], ["O", 0.6624, 0.0119, 0.3234], ["O", 0.8069, 0.3125, 0.1603], ["O", 0.7595, 0.6473, 0.476], ["O", 0.5549, 0.2026, 0.9519], ["O", 0.7238, 0.5584, 0.7026], ["Ge", 0.6689, 0.1221, 0.9607], ["O", 0.1737, 0.5251, 0.4764], ["O", 0.8768, 0.3127, 0.377], ["O", 0.4942, 0.8698, 0.8157], ["Ge", 0.4654, 0.6428, 0.4767], ["Ga", 0.2921, 0.3329, 0.0347], ["O", 0.3936, 0.6041, 0.233], ["O", 0.8467, 0.7509, 0.6676], ["Ga", 0.9892, 0.6783, 0.7331], ["O", 0.8556, 0.7892, 0.9933], ["O", 0.0399, 0.9051, 0.0897], ["O", 0.8958, 0.9791, 0.6516], ["O", 0.2514, 0.8879, 0.8863], ["O", 0.335, 0.2236, 0.9478], ["Ga", 0.1136, 0.9247, 0.8226], ["Ga", 0.4186, 0.2556, 0.5765], ["O", 0.637, 0.9907, 0.8989], ["Ge", 0.1694, 0.1243, 0.6616], ["Ga", 0.5521, 0.3932, 0.4369], ["Ga", 0.6511, 0.2063, 0.6316], ["Ga", 0.6619, 0.6034, 0.2449], ["O", 0.8324, 0.8944, 0.2043], ["O", 0.8816, 0.4176, 0.7846], ["O", 0.7845, 0.5081, 0.2891], ["Ge", 0.328, 0.7258, 0.2587], ["Ga", 0.7068, 0.9713, 0.1872], ["O", 0.3533, 0.7163, 0.4122], ["O", 0.6244, 0.731, 0.3048], ["Ge", 0.4463, 0.531, 0.1195], ["O", 0.2553, 0.4128, 0.8971], ["O", 0.1382, 0.7549, 0.5085], ["O", 0.9668, 0.627, 0.3655], ["O", 0.5639, 0.3136, 0.5628], ["O", 0.4681, 0.1393, 0.4892], ["Ga", 0.2604, 0.328, 0.772], ["Ge", 0.774, 0.3596, 0.2872], ["O", 0.383, 0.0539, 0.8496], ["O", 0.3957, 0.8521, 0.2516], ["O", 0.9853, 0.7091, 0.1614], ["Ge", 0.3827, 0.0385, 0.5345], ["O", 0.1979, 0.9944, 0.7149], ["O", 0.5935, 0.9034, 0.1163], ["Ge", 0.7382, 0.0221, 0.4383], ["Ge", 0.92, 0.8349, 0.113], ["O", 0.1863, 0.6847, 0.2816], ["O", 0.7482, 0.8801, 0.4929], ["O", 0.1614, 0.3381, 0.107], ["O", 0.5859, 0.5341, 0.1404], ["O", 0.2892, 0.1472, 0.5834], ["O", 0.0665, 0.1067, 0.5644]]}, "structure_after_r2scan": {"lattice_angstrom": [[12.411, 0.266, -0.385], [0.266, 12.373, -0.081], [-0.385, -0.081, 11.947]], "sites_fractional": [["O", 0.7954, 0.6669, 0.1565], ["O", 0.119, 0.5996, 0.6996], ["O", 0.9961, 0.4123, 0.9743], ["Ge", 0.9158, 0.6014, 0.2376], ["Ge", 0.8907, 0.3245, 0.5197], ["Ge", 0.5623, 0.9775, 0.7554], ["Ga", 0.2549, 0.5552, 0.9284], ["O", 0.3462, 0.3629, 0.4723], ["O", 0.7969, 0.5484, 0.9638], ["O", 0.6454, 0.7226, 0.9577], ["Ge", 0.7731, 0.6835, 0.0034], ["Ga", 0.2003, 0.7196, 0.7009], ["O", 0.672, 0.8974, 0.713], ["Ge", 0.0561, 0.0365, 0.0275], ["O", 0.217, 0.4199, 0.652], ["O", 0.7203, 0.0999, 0.1053], ["Ga", 0.3477, 0.9224, 0.7701], ["O", 0.4116, 0.4041, 0.1066], ["Ga", 0.1143, 0.6591, 0.4093], ["O", 0.3067, 0.942, 0.4557], ["O", 0.1552, 0.2213, 0.7559], ["Ga", 0.4489, 0.187, 0.8433], ["Ga", 0.6507, 0.7512, 0.4442], ["O", 0.1875, 0.071, 0.0495], ["Ga", 0.1337, 0.6943, 0.1351], ["O", 0.9345, 0.5795, 0.6249], ["Ga", 0.2914, 0.812, 0.5155], ["O", 0.2479, 0.681, 0.8546], ["O", 0.1532, 0.5681, 0.0471], ["O", 0.393, 0.2764, 0.7235], ["O", 0.4381, 0.9732, 0.6504], ["O", 0.5657, 0.1222, 0.7417], ["Ga", 0.0721, 0.4919, 0.6035], ["O", 0.4072, 0.0358, 0.1103], ["O", 0.0114, 0.3654, 0.5759], ["O", 0.9696, 0.622, 0.8709], ["O", 0.8614, 0.0421, 0.4327], ["Ga", 0.3158, 0.0766, 0.9897], ["O", 0.4433, 0.8199, 0.0237], ["O", 0.5436, 0.5249, 0.4319], ["O", 0.0241, 0.0105, 0.8848], ["O", 0.5463, 0.7294, 0.5432], ["Ga", 0.3169, 0.7631, 0.9691], ["Ge", 0.7994, 0.6249, 0.6109], ["Ge", 0.0833, 0.4485, 0.0867], ["Ge", 0.2829, 0.4687, 0.5377], ["O", 0.3836, 0.6026, 0.9983], ["Ge", 0.4559, 0.9087, 0.1428], ["O", 0.6692, 0.3475, 0.329], ["O", 0.7696, 0.4044, 0.5535], ["O", 0.685, 0.082, 0.5628], ["O", 0.3157, 0.7993, 0.6704], ["Ge", 0.7534, 0.4168, 0.707], ["O", 0.0076, 0.4975, 0.1964], ["Ge", 0.9172, 0.08, 0.5656], ["Ga", 0.5752, 0.8535, 0.9575], ["Ge", 0.9107, 0.5011, 0.895], ["O", 0.0747, 0.8023, 0.7437], ["O", 0.7836, 0.1782, 0.9269], ["O", 0.6832, 0.3093, 0.7433], ["O", 0.3727, 0.5704, 0.582], ["O", 0.2572, 0.7616, 0.1103], ["O", 0.8581, 0.2088, 0.5937], ["Ge", 0.7857, 0.8843, 0.6418], ["Ga", 0.8433, 0.1903, 0.0714], ["O", 0.9715, 0.1224, 0.099], ["O", 0.65, 0.011, 0.3185], ["O", 0.8209, 0.3171, 0.1464], ["O", 0.7552, 0.6462, 0.4766], ["O", 0.5511, 0.2073, 0.956], ["O", 0.7149, 0.5569, 0.6988], ["Ge", 0.6641, 0.1227, 0.9622], ["O", 0.1573, 0.5232, 0.4736], ["O", 0.8929, 0.3137, 0.3754], ["O", 0.4949, 0.869, 0.8178], ["Ge", 0.4653, 0.6262, 0.4929], ["Ga", 0.3003, 0.3387, 0.0358], ["O", 0.3987, 0.6021, 0.2334], ["O", 0.8394, 0.7533, 0.6801], ["Ga", 0.991, 0.6816, 0.7382], ["O", 0.8531, 0.7958, 0.9837], ["O", 0.0435, 0.902, 0.0846], ["O", 0.8886, 0.9754, 0.6581], ["O", 0.2582, 0.8879, 0.8923], ["O", 0.3312, 0.2224, 0.9499], ["Ga", 0.1203, 0.923, 0.8206], ["Ga", 0.4155, 0.261, 0.5619], ["O", 0.6313, 0.9908, 0.9064], ["Ge", 0.165, 0.1192, 0.6576], ["Ga", 0.618, 0.3979, 0.4573], ["Ga", 0.6427, 0.2023, 0.6423], ["Ga", 0.6749, 0.6101, 0.232], ["O", 0.8399, 0.9024, 0.2003], ["O", 0.8782, 0.4152, 0.7818], ["O", 0.8018, 0.5135, 0.2794], ["Ge", 0.3337, 0.726, 0.2578], ["Ga", 0.7101, 0.9763, 0.1864], ["O", 0.3624, 0.7117, 0.4157], ["O", 0.6222, 0.729, 0.2987], ["Ge", 0.4511, 0.5354, 0.1153], ["O", 0.2526, 0.4139, 0.8953], ["O", 0.1611, 0.7478, 0.5236], ["O", 0.9714, 0.6473, 0.3663], ["O", 0.5618, 0.3043, 0.5523], ["O", 0.4562, 0.1347, 0.4883], ["Ga", 0.2554, 0.3243, 0.7682], ["Ge", 0.7937, 0.3665, 0.2758], ["O", 0.3826, 0.053, 0.8527], ["O", 0.4076, 0.8457, 0.2581], ["O", 0.9891, 0.7134, 0.1541], ["Ge", 0.3715, 0.0408, 0.5327], ["O", 0.1986, 0.9903, 0.7129], ["O", 0.5976, 0.9031, 0.1174], ["Ge", 0.7233, 0.0176, 0.442], ["Ge", 0.9234, 0.8414, 0.1073], ["O", 0.1916, 0.6929, 0.2844], ["O", 0.7319, 0.8768, 0.4965], ["O", 0.1802, 0.35, 0.1174], ["O", 0.5905, 0.5408, 0.1303], ["O", 0.2735, 0.1424, 0.5746], ["O", 0.0539, 0.0964, 0.5635]]}, "run_times": ["r²SCAN and HSE06 on the channel's crystal in our DFT code (8 atoms): 8 s on 16 vCPUs (Intel Xeon).", "melt, quench and vibrations of the glass with PET-MAD, 6 runs (121 atoms): 2,580 to 3,208 s each on 4 vCPUs (AMD EPYC).", "r²SCAN relaxation of the glass in our DFT code, 6 runs (121 atoms): 182 to 1,149 s each on 16 vCPUs (AMD EPYC, Intel Xeon).", "levels of the glass in our DFT code, once with HSE06 and twice with dielectric-dependent PBE0, 6 runs (121 atoms): 630 to 1,525 s each on 16 vCPUs (AMD EPYC, Intel Xeon).", "melt and quench of the insulator on the channel with PET-MAD, 10 runs (290 atoms): 1,014 to 2,062 s each on 16 vCPUs (AMD EPYC, Intel Xeon).", "r²SCAN relaxation of the stack in our DFT code, 10 runs (386 atoms): 185 to 809 s each on 16 vCPUs (Intel Xeon)."]}